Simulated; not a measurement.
{"formula": "KInGa2I4", "space_group": "P2/m", "property": "band gap", "method": {"name": "HSE06, without phonons or spin–orbit coupling, but for the values that name the coupling", "program": "dft", "known_error": "In our tests on 31 oxides and halides of Zn, Cd, Ga, In, Ge, Sn or Sb, HSE06's gap was nearly always narrower than the measured one, by 0.55 eV on average."}, "notes": ["The change that spin–orbit coupling makes to the gap is from HSE06 made self-consistent with it.", "Coordinates of k are in the reciprocal axes of the conventional cell."], "values": {"band_gap_eV": 1.89, "gap_type": "indirect, but nearly direct", "valence_top_at": "Γ", "conduction_bottom_at": "zone-boundary point k = (0.5, 0.5, −0.5)", "least_direct_gap_eV": 1.9, "least_direct_gap_at": "zone-boundary point k = (0.5, 0.5, −0.5)", "band_gap_with_spin_orbit_eV": 1.82, "least_direct_gap_with_spin_orbit_eV": 1.83}, "structure": {"cell": {"a": 8.216, "b": 4.74, "c": 8.307, "beta": 109.22}, "sites": [["K", "1a", 0, 0, 0], ["In", "1e", 0.5, 0.5, 0], ["Ga", "1f", 0, 0.5, 0.5], ["Ga", "1g", 0.5, 0, 0.5], ["I", "2m", 0.2444, 0, 0.7332], ["I", "2n", 0.2558, 0.5, 0.2671]], "relaxed_in": "r²SCAN+rVV10", "starting_structure": "a calculated one from the Alexandria database"}, "ground_state": {"method": "r²SCAN+rVV10", "program": "dft", "energy_above_hull_meV_per_atom": 118, "band_gap_eV": 1.56, "band_gap_with_spin_orbit_eV": 1.5, "magnetic_order": "none"}, "run_times": {"this_property": ["HSE06 single point with band energies (8 atoms, 45 k-points, bands at 3 k-points): 13 s on 16 vCPUs (Intel Xeon).", "HSE06 single point (8 atoms, 12 k-points): 6 s on 16 vCPUs (Intel Xeon).", "HSE06+SOC single point (8 atoms, 12 k-points): 59 s on 16 vCPUs (Intel Xeon).", "Together these used 21 vCPU-minutes."]}}